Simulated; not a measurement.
{"series": "Exchange of hydroxide, oxide or water for C₂H₄O₂, to give Hf(IV) with 2 × acetate, at a net charge of q", "what_changes": "the net charge q, by protons", "about": "These values are gathered from the members' own records, and the series may have further members that aren't given here. A pair of members is compared in the methods that have both. The methods disagree on it if two put it in opposite orders, each by more than any stated margin, and it's otherwise too close to tell if one is within that margin. Signs are counted likewise. A percentage is null where the mean size is within the margin. Agreement between methods doesn't show that they're right.", "quantities": [{"quantity": "log₁₀ K of exchange, with 12 outer waters", "methods_and_checks": ["Single points in def2-TZVPD and SMD water, with any CCSD(T) in a local approximation (DLPNO) and near its basis limit, on B3LYP-D4's structures and vibrations of the lowest forms that a learned potential proposed, at 25 °C. Any CCSD(T) has ωB97M-V's outer waters. All methods share their arrangements, which scatter by about 6 kJ/mol a solute, so small differences between members may be chance. We found too few measured constants of this sort to check it. As a rough guide, this is the check of our binding constants. Against 553 binding constants that were measured, or follow from measured constants, ωB97M-V's values with 12 outer waters were 2.5 powers of ten off on average (50% of their mean size), with a mean error of +1.8."], "members": [{"member": "q = +2", "note": "[Hf(C₂H₃O₂)(OH)(H₂O)₄]²⁺ + C₂H₄O₂ ⇌ [Hf(C₂H₃O₂)₂(H₂O)₄]²⁺ + H₂O.", "ωB97M-V": 4.4, "PBE0-D3(BJ)": 3.8, "r²SCAN-D4": 3.8, "CCSD(T)": 3.4}, {"member": "q = 0", "note": "[Hf(C₂H₃O₂)(OH)₃(H₂O)₃] + C₂H₄O₂ ⇌ [Hf(C₂H₃O₂)₂(OH)₂(H₂O)₂] + 2 H₂O.", "ωB97M-V": 3.5, "PBE0-D3(BJ)": 3.9, "r²SCAN-D4": 2.6}, {"member": "q = −2", "note": "[Hf(C₂H₃O₂)(OH)₅]²⁻ + C₂H₄O₂ ⇌ [Hf(C₂H₃O₂)₂(OH)₄]²⁻ + H₂O.", "ωB97M-V": 4.8, "PBE0-D3(BJ)": 4.1, "r²SCAN-D4": 3.8, "CCSD(T)": 4.7}], "agreement": {"margin": 0.5, "all methods": {"on_each_member's_sign": {"agree": 3, "disagree": 0}, "on_each_pair's_order": {"agree": 0, "disagree": 0, "too_close_to_tell": 3}}, "PBE0-D3(BJ) against ωB97M-V": {"on_each_member's_sign": {"agree": 3, "disagree": 0}, "on_each_pair's_order": {"agree": 0, "disagree": 0, "too_close_to_tell": 3}, "mean_difference": -0.3, "mean_absolute_difference_as_percent_of_the_mean_size": 13.4, "mean_absolute_difference_in_changes_between_members_as_percent_of_their_mean_size": 84.6}, "r²SCAN-D4 against ωB97M-V": {"on_each_member's_sign": {"agree": 3, "disagree": 0}, "on_each_pair's_order": {"agree": 2, "disagree": 0, "too_close_to_tell": 1}, "mean_difference": -0.833, "mean_absolute_difference_as_percent_of_the_mean_size": 19.7, "mean_absolute_difference_in_changes_between_members_as_percent_of_their_mean_size": 30.8}, "CCSD(T) against ωB97M-V": {"on_each_member's_sign": {"agree": 2, "disagree": 0}, "on_each_pair's_order": {"agree": 0, "disagree": 0, "too_close_to_tell": 1}, "mean_difference": -0.55, "mean_absolute_difference_as_percent_of_the_mean_size": 12.0, "mean_absolute_difference_in_changes_between_members_as_percent_of_their_mean_size": null}}}, {"quantity": "log₁₀ K of exchange, with no outer waters", "methods_and_checks": ["Single points in def2-TZVPD and SMD water, with any CCSD(T) in a local approximation (DLPNO) and near its basis limit, on B3LYP-D4's structures and vibrations of the lowest forms that a learned potential proposed, at 25 °C. Each species' form was chosen by ωB97M-V, allowing for outer waters, and so needn't be its lowest without them, or in another method. We found too few measured constants of this sort to check it. As a rough guide, this is the check of our binding constants. Against 553 binding constants that were measured, or follow from measured constants, ωB97M-V's values with no outer waters were 9.3 powers of ten off on average (185% of their mean size), with a mean error of +9.3."], "members": [{"member": "q = +2", "note": "[Hf(C₂H₃O₂)(OH)(H₂O)₄]²⁺ + C₂H₄O₂ ⇌ [Hf(C₂H₃O₂)₂(H₂O)₄]²⁺ + H₂O.", "ωB97M-V": 1.9, "PBE0-D3(BJ)": 1.0, "r²SCAN-D4": 1.9, "LC-ωPBE-D3(BJ)": 1.5, "CCSD(T)": 1.0}, {"member": "q = 0", "note": "[Hf(C₂H₃O₂)(OH)₃(H₂O)₂] + C₂H₄O₂ ⇌ [Hf(C₂H₃O₂)₂(OH)₂(H₂O)₂] + H₂O.", "ωB97M-V": 2.7, "PBE0-D3(BJ)": 1.7, "r²SCAN-D4": 2.6, "LC-ωPBE-D3(BJ)": 2.3, "CCSD(T)": 2.5}, {"member": "q = −2", "note": "[Hf(C₂H₃O₂)(OH)₅]²⁻ + C₂H₄O₂ ⇌ [Hf(C₂H₃O₂)₂(OH)₄]²⁻ + H₂O.", "ωB97M-V": 5.3, "PBE0-D3(BJ)": 5.5, "r²SCAN-D4": 5.2, "LC-ωPBE-D3(BJ)": 5.6, "CCSD(T)": 5.1}], "agreement": {"margin": 0.5, "all methods": {"on_each_member's_sign": {"agree": 3, "disagree": 0}, "on_each_pair's_order": {"agree": 3, "disagree": 0}}, "PBE0-D3(BJ) against ωB97M-V": {"on_each_member's_sign": {"agree": 3, "disagree": 0}, "on_each_pair's_order": {"agree": 3, "disagree": 0}, "mean_difference": -0.567, "mean_absolute_difference_as_percent_of_the_mean_size": 21.2, "mean_absolute_difference_in_changes_between_members_as_percent_of_their_mean_size": 35.3}, "r²SCAN-D4 against ωB97M-V": {"on_each_member's_sign": {"agree": 3, "disagree": 0}, "on_each_pair's_order": {"agree": 3, "disagree": 0}, "mean_difference": -0.0667, "mean_absolute_difference_as_percent_of_the_mean_size": 2.0, "mean_absolute_difference_in_changes_between_members_as_percent_of_their_mean_size": 2.9}, "LC-ωPBE-D3(BJ) against ωB97M-V": {"on_each_member's_sign": {"agree": 3, "disagree": 0}, "on_each_pair's_order": {"agree": 3, "disagree": 0}, "mean_difference": -0.167, "mean_absolute_difference_as_percent_of_the_mean_size": 11.1, "mean_absolute_difference_in_changes_between_members_as_percent_of_their_mean_size": 20.6}, "CCSD(T) against ωB97M-V": {"on_each_member's_sign": {"agree": 3, "disagree": 0}, "on_each_pair's_order": {"agree": 3, "disagree": 0}, "mean_difference": -0.433, "mean_absolute_difference_as_percent_of_the_mean_size": 13.1, "mean_absolute_difference_in_changes_between_members_as_percent_of_their_mean_size": 20.6}}}, {"quantity": "the product's shortest bond from the centre to that ligand, in Å", "methods_and_checks": ["B3LYP-D4 in C-PCM water, with no outer waters. Each species' form was chosen by ωB97M-V, allowing for outer waters, and so needn't be its lowest without them, or in another method."], "members": [{"member": "q = +2", "note": "In [Hf(C₂H₃O₂)₂(H₂O)₄]²⁺.", "B3LYP-D4": 2.209}, {"member": "q = 0", "note": "In [Hf(C₂H₃O₂)₂(OH)₂(H₂O)₂].", "B3LYP-D4": 2.185}, {"member": "q = −2", "note": "In [Hf(C₂H₃O₂)₂(OH)₄]²⁻.", "B3LYP-D4": 2.226}]}]}